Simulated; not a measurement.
{"formula": "Li5GaS4", "space_group": "P2_1/m", "property": "infrared spectrum", "method": {"name": "r²SCAN, from the harmonic vibrations at Γ and the Born charges", "program": "dft", "known_error": "In our tests of r²SCAN on 200 measured infrared and Raman lines of 41 crystals, half of the frequencies were within 1.6% and nine in ten within 7%, soft ones worst, but no intensity was compared with a measurement."}, "notes": ["By symmetry, the optical modes are 16Ag + 11Bg, seen in Raman spectra alone; and 13Au + 17Bu, seen in infrared spectra alone.", "Only a few kinds of bond are examined in naming a mode's motion, so it may also stretch others.", "The lines are at their harmonic, transverse frequencies. Stability away from Γ wasn't calculated. Intensities are areas, averaged over directions and for a mole of the formula as it's written. A relative one has the largest as 100, and is null where symmetry forbids the line. Brackets give the direction of the field that is absorbed. Only the main shares of the kinetic energy are given.", "The remaining notes are on the crystal's structure and ground state.", "The gap in r²SCAN is typically 20 to 30% too narrow, by our tests."], "caution": "Some of these results are doubtful; see the notes after them.", "structure": {"cell": {"a": 6.246, "b": 7.815, "c": 6.871, "beta": 90.67}, "sites": [["Li", "2a", 0, 0, 0], ["Li", "2e", 0.0085, 0.25, 0.4606], ["Li", "2e", 0.3448, 0.25, 0.8335], ["Li", "4f", 0.3549, 0.5134, 0.3337], ["Ga", "2e", 0.6287, 0.25, 0.1718], ["S", "2e", 0.2613, 0.25, 0.1733], ["S", "2e", 0.7527, 0.25, 0.8632], ["S", "4f", 0.2432, 0.5137, 0.669]], "relaxed_in": "r²SCAN", "starting_structure": "a calculated one from the Open Quantum Materials Database"}, "values": {"infrared_active_lines": 30, "strongest_line_cm-1": 396, "its_intensity_km_per_mol": 398, "total_intensity_km_per_mol": 4266, "highest_polar_longitudinal_frequency_cm-1": 474, "lines": [{"frequency_cm-1": 81, "symmetry": "Bg", "relative_intensity": null, "raman_active": true, "kinetic_energy": "S 52%, Ga 35%", "motion": "shifts GaS₄ groups"}, {"frequency_cm-1": 95, "symmetry": "Ag", "relative_intensity": null, "raman_active": true, "kinetic_energy": "Ga 56%, S 35%", "motion": "shifts GaS₄ groups"}, {"frequency_cm-1": 107, "symmetry": "Au (∥ b)", "relative_intensity": 18, "raman_active": false, "kinetic_energy": "Li 58%, S 34%"}, {"frequency_cm-1": 108, "symmetry": "Ag", "relative_intensity": null, "raman_active": true, "kinetic_energy": "Ga 57%, S 40%", "motion": "shifts GaS₄ groups"}, {"frequency_cm-1": 127, "symmetry": "Au (∥ b)", "relative_intensity": 2, "raman_active": false, "kinetic_energy": "S 59%, Li 37%"}, {"frequency_cm-1": 137, "symmetry": "Bg", "relative_intensity": null, "raman_active": true, "kinetic_energy": "S 78%"}, {"frequency_cm-1": 144, "symmetry": "Ag", "relative_intensity": null, "raman_active": true, "kinetic_energy": "S 86%", "motion": "turns GaS₄ groups"}, {"frequency_cm-1": 147, "symmetry": "Bu (⊥ b)", "relative_intensity": 44, "raman_active": false, "kinetic_energy": "Li 56%, S 42%"}, {"frequency_cm-1": 152, "symmetry": "Bu (⊥ b)", "relative_intensity": 53, "raman_active": false, "kinetic_energy": "Li 68%, S 16%, Ga 16%"}, {"frequency_cm-1": 155, "symmetry": "Bg", "relative_intensity": null, "raman_active": true, "kinetic_energy": "Li 40%, S 38%, Ga 22%"}, {"frequency_cm-1": 159, "symmetry": "Au (∥ b)", "relative_intensity": 11, "raman_active": false, "kinetic_energy": "Li 74%, S 26%"}, {"frequency_cm-1": 166, "symmetry": "Bu (⊥ b)", "relative_intensity": 33, "raman_active": false, "kinetic_energy": "Li 40%, S 40%, Ga 21%"}, {"frequency_cm-1": 167, "symmetry": "Au (∥ b)", "relative_intensity": 0, "raman_active": false, "kinetic_energy": "S 58%, Ga 22%, Li 20%"}, {"frequency_cm-1": 168, "symmetry": "Ag", "relative_intensity": null, "raman_active": true, "kinetic_energy": "S 87%", "motion": "bends GaS₄ groups"}, {"frequency_cm-1": 176, "symmetry": "Bu (⊥ b)", "relative_intensity": 34, "raman_active": false, "kinetic_energy": "S 47%, Li 30%, Ga 24%"}, {"frequency_cm-1": 178, "symmetry": "Bg", "relative_intensity": null, "raman_active": true, "kinetic_energy": "S 75%, Li 25%", "motion": "turns GaS₄ groups"}, {"frequency_cm-1": 179, "symmetry": "Au (∥ b)", "relative_intensity": 24, "raman_active": false, "kinetic_energy": "Li 63%, S 37%"}, {"frequency_cm-1": 193, "symmetry": "Ag", "relative_intensity": null, "raman_active": true, "kinetic_energy": "Li 73%, S 25%"}, {"frequency_cm-1": 197, "symmetry": "Au (∥ b)", "relative_intensity": 46, "raman_active": false, "kinetic_energy": "Li 58%, S 41%"}, {"frequency_cm-1": 201, "symmetry": "Bg", "relative_intensity": null, "raman_active": true, "kinetic_energy": "S 83%", "motion": "bends GaS₄ groups"}, {"frequency_cm-1": 204, "symmetry": "Bu (⊥ b)", "relative_intensity": 46, "raman_active": false, "kinetic_energy": "Li 49%, S 40%"}, {"frequency_cm-1": 208, "symmetry": "Ag", "relative_intensity": null, "raman_active": true, "kinetic_energy": "S 55%, Li 34%"}, {"frequency_cm-1": 215, "symmetry": "Bu (⊥ b)", "relative_intensity": 80, "raman_active": false, "kinetic_energy": "Li 51%, S 38%"}, {"frequency_cm-1": 216, "symmetry": "Ag", "relative_intensity": null, "raman_active": true, "kinetic_energy": "S 59%, Li 29%", "motion": "bends GaS₄ groups"}, {"frequency_cm-1": 217, "symmetry": "Au (∥ b)", "relative_intensity": 31, "raman_active": false, "kinetic_energy": "S 60%, Li 38%"}, {"frequency_cm-1": 222, "symmetry": "Bu (⊥ b)", "relative_intensity": 3, "raman_active": false, "kinetic_energy": "S 61%, Li 36%"}, {"frequency_cm-1": 231, "symmetry": "Au (∥ b)", "relative_intensity": 12, "raman_active": false, "kinetic_energy": "Li 91%"}, {"frequency_cm-1": 243, "symmetry": "Ag", "relative_intensity": null, "raman_active": true, "kinetic_energy": "Li 86%"}, {"frequency_cm-1": 245, "symmetry": "Bg", "relative_intensity": null, "raman_active": true, "kinetic_energy": "S 76%, Li 23%", "motion": "bends GaS₄ groups"}, {"frequency_cm-1": 250, "symmetry": "Bu (⊥ b)", "relative_intensity": 100, "raman_active": false, "kinetic_energy": "Li 62%, S 38%"}, {"frequency_cm-1": 262, "symmetry": "Bu (⊥ b)", "relative_intensity": 68, "raman_active": false, "kinetic_energy": "Li 89%"}, {"frequency_cm-1": 286, "symmetry": "Bu (⊥ b)", "relative_intensity": 28, "raman_active": false, "kinetic_energy": "Li 51%, S 41%"}, {"frequency_cm-1": 292, "symmetry": "Au (∥ b)", "relative_intensity": 10, "raman_active": false, "kinetic_energy": "Li 55%, S 38%"}, {"frequency_cm-1": 292, "symmetry": "Ag", "relative_intensity": null, "raman_active": true, "kinetic_energy": "Li 55%, S 45%"}, {"frequency_cm-1": 307, "symmetry": "Bg", "relative_intensity": null, "raman_active": true, "kinetic_energy": "Li 97%"}, {"frequency_cm-1": 308, "symmetry": "Ag", "relative_intensity": null, "raman_active": true, "kinetic_energy": "Li 49%, S 37%"}, {"frequency_cm-1": 314, "symmetry": "Bu (⊥ b)", "relative_intensity": 9, "raman_active": false, "kinetic_energy": "Li 84%"}, {"frequency_cm-1": 322, "symmetry": "Ag", "relative_intensity": null, "raman_active": true, "kinetic_energy": "S 53%, Li 46%"}, {"frequency_cm-1": 327, "symmetry": "Au (∥ b)", "relative_intensity": 77, "raman_active": false, "kinetic_energy": "S 53%, Li 26%, Ga 22%", "motion": "stretches Ga–S antisymmetrically"}, {"frequency_cm-1": 329, "symmetry": "Bu (⊥ b)", "relative_intensity": 5, "raman_active": false, "kinetic_energy": "S 91%", "motion": "stretches Ga–S symmetrically"}, {"frequency_cm-1": 336, "symmetry": "Ag", "relative_intensity": null, "raman_active": true, "kinetic_energy": "S 64%, Ga 24%", "motion": "stretches Ga–S antisymmetrically"}, {"frequency_cm-1": 340, "symmetry": "Bg", "relative_intensity": null, "raman_active": true, "kinetic_energy": "S 60%, Ga 20%, Li 20%", "motion": "stretches Ga–S antisymmetrically"}, {"frequency_cm-1": 349, "symmetry": "Ag", "relative_intensity": null, "raman_active": true, "kinetic_energy": "S 80%", "motion": "stretches Ga–S"}, {"frequency_cm-1": 363, "symmetry": "Bu (⊥ b)", "relative_intensity": 88, "raman_active": false, "kinetic_energy": "S 60%, Ga 21%, Li 18%", "motion": "stretches Ga–S antisymmetrically"}, {"frequency_cm-1": 366, "symmetry": "Au (∥ b)", "relative_intensity": 28, "raman_active": false, "kinetic_energy": "Li 85%"}, {"frequency_cm-1": 373, "symmetry": "Bu (⊥ b)", "relative_intensity": 17, "raman_active": false, "kinetic_energy": "Li 69%, S 18%"}, {"frequency_cm-1": 383, "symmetry": "Bg", "relative_intensity": null, "raman_active": true, "kinetic_energy": "Li 84%"}, {"frequency_cm-1": 390, "symmetry": "Ag", "relative_intensity": null, "raman_active": true, "kinetic_energy": "Li 86%"}, {"frequency_cm-1": 394, "symmetry": "Bg", "relative_intensity": null, "raman_active": true, "kinetic_energy": "Li 87%"}, {"frequency_cm-1": 396, "symmetry": "Bu (⊥ b)", "relative_intensity": 100, "raman_active": false, "kinetic_energy": "Li 85%"}, {"frequency_cm-1": 397, "symmetry": "Au (∥ b)", "relative_intensity": 79, "raman_active": false, "kinetic_energy": "Li 91%"}, {"frequency_cm-1": 408, "symmetry": "Au (∥ b)", "relative_intensity": 19, "raman_active": false, "kinetic_energy": "Li 90%"}, {"frequency_cm-1": 416, "symmetry": "Bg", "relative_intensity": null, "raman_active": true, "kinetic_energy": "Li 87%"}, {"frequency_cm-1": 423, "symmetry": "Ag", "relative_intensity": null, "raman_active": true, "kinetic_energy": "Li 94%"}, {"frequency_cm-1": 425, "symmetry": "Ag", "relative_intensity": null, "raman_active": true, "kinetic_energy": "Li 88%"}, {"frequency_cm-1": 427, "symmetry": "Bu (⊥ b)", "relative_intensity": 3, "raman_active": false, "kinetic_energy": "Li 92%"}, {"frequency_cm-1": 445, "symmetry": "Bu (⊥ b)", "relative_intensity": 4, "raman_active": false, "kinetic_energy": "Li 81%, S 17%"}]}, "ground_state": {"method": "r²SCAN", "program": "dft", "energy_above_hull_meV_per_atom": 15, "magnetic_order": "none"}, "notes_on_the_results": {"notes": ["The second strongest line, at 250 cm⁻¹, is 100% as strong as the strongest, so a small error could make them change places.", "The Born charges, as means over directions and each element's atoms, are 1.08 for Li, 2.36 for Ga and −1.95 for S. A line's dipole needn't follow from the mean Born charges, since their principal values run from 0.75 to 1.46 for Li and from −2.53 to −1.61 for S."]}, "run_times": {"this_property": ["r²SCAN DFPT Γ-point phonons, permittivity and Born charges with their ground state (20 atoms, 36 k-points, further k-points of its own for the field's response): 42 s on 16 vCPUs (AMD EPYC)."]}}